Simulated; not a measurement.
{"formula": "YGaO3", "space_group": "Pnma", "property": "refractive index and optical absorption", "method": {"name": "r²SCAN by independent particles, moved to HSE06's gap, without excitons, local fields, phonons or spin–orbit coupling", "program": "dft", "known_error": "In our tests on 54 crystals with direct gaps over 1.2 eV, it missed the refractive index measured below the gap by 3% on average, while Abbe numbers were about a quarter too high, and absorption near the edge was often only half the measured."}, "notes": ["The remaining notes are on the crystal's structure and ground state.", "The gap in r²SCAN is typically 20 to 30% too narrow, by our tests."], "values": {"refractive_index_at_long_wavelengths": 1.97, "electronic_permittivity": 3.89, "refractive_index_at_589_nm": 2.0, "refractive_index_at_589_nm_by_polarisation": {"along a": 2.01, "along b": 1.98, "along c": 2.01}, "birefringence_at_long_wavelengths": 0.029, "birefringence_at_589_nm": 0.031, "abbe_number": 50, "onset_of_direct_absorption_at_1_per_μm_eV": 5.87, "onset_above_band_gap_eV": 0.05, "onset_of_direct_absorption_at_10_per_μm_eV": 6.41, "direct_absorption_at_589_nm_per_μm": 0, "efficiency_of_an_ideal_solar_cell_0.5_μm_thick_by_direct_absorption_percent": 0.0}, "structure": {"cell": {"a": 5.535, "b": 7.547, "c": 5.256}, "sites": [["Y", "4c", 0.0671, 0.25, 0.4821], ["Ga", "4a", 0, 0, 0], ["O", "4c", 0.4651, 0.25, 0.6057], ["O", "8d", 0.197, 0.5543, 0.6952]], "relaxed_in": "r²SCAN", "starting_structure": "a calculated one from the Materials Cloud three-dimensional crystals database, as copied in the data set Massive Atomic Diversity"}, "ground_state": {"method": "r²SCAN", "program": "dft", "energy_above_hull_meV_per_atom": 31, "magnetic_order": "none"}, "notes_on_the_results": {"notes": ["Every transition is moved up by 1.01 eV, which makes the least direct gap 5.82 eV, as in HSE06. That is also its band gap.", "The transition across r²SCAN's least direct gap, at Γ, is allowed: its Kane energy 2|p|²/m is 2.8 eV, as a mean over polarisations (0.00 along a, 8.5 along b and 0.00 along c). Another strong transition lies only 0.12 eV higher, and isn't counted.", "Some polarisation reaches 1 per μm at 5.82 eV, and at 5.99 eV all of them do, a spread of 0.16 eV. By axis, it is first reached at 5.93 eV along a, 5.82 eV along b and 5.99 eV along c.", "Up to 13 eV, the mean ε₂, smoothed, has peaks of 7.0 at 9.0 eV and 6.2 at 10.5 eV.", "The onsets share the error of HSE06's gap. In our tests on crystals other than halides to which it gave 4 to 6 eV, HSE06 missed 14 measured band gaps by 0.4 eV on average, nearly always too narrow, and 28 edges of absorption by as much, either way."]}, "run_times": {"this_property": ["HSE06 single point with band energies (20 atoms, 24 k-points, bands at 2 k-points): 57 s on 16 vCPUs (AMD EPYC).", "r²SCAN single point with independent-particle optics, 2 runs (20 atoms, 72 k-points): 23 s (1 k-point for the optics, 55 empty bands) and 3.0 min (72 empty bands) on 4 vCPUs.", "Together these used 29 vCPU-minutes."]}}